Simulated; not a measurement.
{"formula": "MnTi4S8", "space_group": "P-3m1", "property": "band gap", "method": {"name": "HSE06, without phonons or spin–orbit coupling", "program": "dft", "known_error": "In our tests on 44 magnetic insulators of 3d metals, HSE06 missed the measured gap, mostly an edge of absorption, by 0.7 eV on average, and was usually too wide."}, "notes": ["The least direct gap is taken within one spin.", "HSE06 can hold up moments and open a false gap in a compound that is really a metal, as many with one d electron or a mixed valence are.", "The remaining notes are on the crystal's structure and ground state.", "Without a U, r²SCAN+rVV10 can turn an insulating sulfide or selenide with moments into a metal, as r²SCAN did GaV₄S₈ in our tests, though most such metals had no gap in HSE06 either.", "r²SCAN+rVV10 can give a metal moments that are too large, or that the real one lacks, and can choose the wrong order."], "caution": "The crystal's structure or ground state is in some doubt; see the notes after the results.", "structure": {"cell": {"a": 3.449, "c": 23.124}, "sites": [["Mn", "1a", 0, 0, 0], ["Ti", "2c", 0, 0, 0.1327], ["Ti", "2c", 0, 0, 0.3768], ["S", "2d", "1/3", "2/3", 0.0654], ["S", "2d", "1/3", "2/3", 0.3164], ["S", "2d", "1/3", "2/3", 0.5632], ["S", "2d", "1/3", "2/3", 0.8099]], "relaxed_in": "r²SCAN+rVV10", "starting_structure": "a calculated one from the Materials Project"}, "values": {"band_gap_eV": 0.54, "gap_type": "between opposite spins", "valence_top_at": "Γ", "conduction_bottom_at": "M", "least_direct_gap_eV": 0.93, "least_direct_gap_at": "Γ"}, "ground_state": {"method": "r²SCAN+rVV10", "program": "dft", "energy_above_hull_meV_per_atom": 73, "band_gap_eV": 0.0, "magnetic_order": "ferrimagnetic", "kind_of_order_is_decided_in_this_method": false}, "notes_on_the_results": {"notes": ["The valence top is in the minority spin, and the conduction bottom in the other.", "The structure was relaxed as a metal's, since r²SCAN+rVV10 leaves it no gap.", "The remaining notes are on the crystal's structure and ground state.", "The crystal lies 73 meV per atom above another structure of this formula, one built by analogy with a form of FeTi₄S₈, in space group C2/m.", "The magnetic order is undecided, since the lowest states are too close to rank with confidence."]}, "run_times": {"this_property": ["HSE06 single point with band energies, 2 runs (13 atoms, 144 k-points, spin-polarised): 89 s (bands at 3 k-points) and 2.0 min (bands at 6 k-points) on 16 vCPUs (AMD EPYC).", "PBEsol+U single point, 2 runs (13 atoms, 25 k-points, spin-polarised): 6 to 13 s each on 4 vCPUs.", "PBEsol+U search for the lowest filling of the orbitals (13 atoms, 25 k-points, spin-polarised, light settings): 3.4 min on 4 vCPUs (Intel Xeon 6975P-C).", "HSE06 single point with band energies (13 atoms, 144 k-points, bands at 6 k-points, spin-polarised): 6.0 min on 32 vCPUs (AMD EPYC).", "Together these used 4.4 vCPU-hours."]}}